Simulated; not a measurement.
{"formula": "BaAl2Te4", "space_group": "I4/m", "property": "spin–orbit splittings at the band edges", "method": {"name": "r²SCAN with spin–orbit coupling", "program": "dft", "known_error": "In our tests on 11 semiconductors with no atom heavier than tellurium, r²SCAN's split-off energies were typically 5% under the measured ones (in Carrier and Wei, arXiv:cond-mat/0403409), while its gaps are usually too narrow, and its spin splittings have had only one test against measurement (Sakano et al., arXiv:1205.3005)."}, "notes": ["The bands, and so the gap, were made self-consistent with spin–orbit coupling, with no atom moved.", "The crystal has an inversion, which with time reversal keeps every level twofold, so no band's spins are split.", "Coordinates of k are in the reciprocal axes of the conventional cell.", "The remaining notes are on the crystal's structure and ground state.", "The crystal lies 70 meV per atom above another structure of this formula, a measured one (COD 1536649) in space group P4/nbm.", "The gap in r²SCAN+rVV10 is typically 20 to 30% too narrow, by our tests.", "With spin–orbit coupling a gap in r²SCAN+rVV10 is usually too narrow, so it needn't be nearer the real one than the gap without."], "values": {"r²SCAN_gap_without_the_coupling_eV": 2.12, "r²SCAN_gap_with_the_coupling_eV": 1.91, "valence_top_at": "Γ", "conduction_bottom_at": "zone-boundary point k = (1, 0, 0)", "valence_split_off_energy_eV": 0.85, "valence_spin_splitting_meV": 0, "valence_spin_splitting_coefficient_α_eV_Å": 0, "conduction_spin_splitting_meV": 0, "conduction_spin_splitting_coefficient_α_eV_Å": 0}, "structure": {"cell": {"a": 8.665, "c": 6.443}, "sites": [["Ba", "2a", 0, 0, 0], ["Al", "4d", 0, 0.5, 0.25], ["Te", "8h", 0.1951, 0.3609, 0]], "relaxed_in": "r²SCAN+rVV10", "starting_structure": "a calculated one from the Alexandria database"}, "ground_state": {"method": "r²SCAN+rVV10", "program": "dft", "energy_above_hull_meV_per_atom": 70, "magnetic_order": "none"}, "notes_on_the_results": {"notes": ["Without the coupling, the valence edge at Γ has three levels within 190 meV. With it, the second pair of levels there lies 133 meV lower than the first, and the third 930 meV lower. That fits one threefold level which the crystal field has split, with a split-off energy of 850 meV, though the levels' orbitals weren't examined.", "Without the coupling, the conduction edge isn't a threefold level that lies clear of the other bands, so it gets no split-off energy."]}, "run_times": {"this_property": ["r²SCAN single point, 2 runs (7 atoms): 5 s (45 k-points) and 9 s (192 k-points) on 4 vCPUs (AMD EPYC).", "r²SCAN single point with band energies, 3 runs (7 atoms, 45 k-points): from 5 s (bands at 10 k-points) to 8 s (bands at 26 k-points) on 4 vCPUs (AMD EPYC), summing to 21 s.", "r²SCAN+SOC single point with band energies (7 atoms, 45 k-points, with a search for the band edges over many further k-points): 12 s on 16 vCPUs (Intel Xeon).", "Together these used 5.5 vCPU-minutes."]}}